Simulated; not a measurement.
{"formula": "AgGaSiSe4", "space_group": "I-4", "property": "spin–orbit splittings at the band edges", "method": {"name": "r²SCAN with spin–orbit coupling", "program": "dft", "known_error": "In our tests on 11 semiconductors with no atom heavier than tellurium, r²SCAN's split-off energies were typically 5% under the measured ones (in Carrier and Wei, arXiv:cond-mat/0403409), while its gaps are usually too narrow, and its spin splittings have had only one test against measurement (Sakano et al., arXiv:1205.3005)."}, "notes": ["The bands, and so the gap, were made self-consistent with spin–orbit coupling, with no atom moved.", "Coordinates of k are in the reciprocal axes of the conventional cell.", "The remaining notes are on the crystal's structure and ground state.", "r²SCAN+rVV10 puts Cu's and Ag's filled d levels too high, so such a compound's gap is typically 0.6 to 1.1 eV too narrow, and can close."], "structure": {"cell": {"a": 5.749, "c": 10.253}, "sites": [["Ag", "2a", 0, 0, 0], ["Ga", "2c", 0, 0.5, 0.25], ["Si", "2b", 0, 0, 0.5], ["Se", "8g", 0.2146, 0.2336, 0.6346]], "relaxed_in": "r²SCAN+rVV10", "starting_structure": "a guess, made by putting other elements into a structure that a learned potential had relaxed, and scaling its cell"}, "values": {"r²SCAN_gap_without_the_coupling_eV": 2.07, "r²SCAN_gap_with_the_coupling_eV": 2.06, "valence_top_at": "near k = (0.04, 0.62, 0)", "conduction_bottom_at": "Γ", "valence_spin_splitting_meV": 22, "conduction_spin_splitting_meV": 0, "conduction_spin_splitting_coefficient_α_eV_Å": "under 0.05"}, "measured": ["Measured on AgGaSiSe4 (orthorhombic): band gap 2.42 eV (100 K)."], "ground_state": {"method": "r²SCAN+rVV10", "program": "dft", "energy_above_hull_meV_per_atom": 0, "magnetic_order": "none"}, "notes_on_the_results": {"notes": ["Without the coupling, neither edge is a threefold level that lies clear of the other bands, so no split-off energy is given.", "Spins at the valence edge: the band's two branches lie 22 meV apart. The edge is a valley away from the k-points at which time reversal makes them meet, so it has no linear coefficient. Of such points the band comes nearest to the edge at Γ, 194 meV lower, near which its branches part by 2αk, with α of 0.29 eV Å across [0 0 1] and next to nothing along it.", "Spins at the conduction edge: the band's two branches lie within 1 meV of each other. Near Γ they have no splitting that is linear in k, or one with a coefficient under 0.05 eV Å."]}, "run_times": {"this_property": ["r²SCAN single point, 2 runs (7 atoms): 9 s (4×4×4 k-mesh) and 13 s (245 k-points) on 4 vCPUs (AMD EPYC).", "r²SCAN single point with band energies, 2 runs (7 atoms, 4×4×4 k-mesh): 8 s (bands at 13 k-points) and 14 s (bands at 63 k-points) on 4 vCPUs (AMD EPYC).", "r²SCAN+SOC single point with band energies (7 atoms, 4×4×4 k-mesh, with a search for the band edges over many further k-points): 17 s on 16 vCPUs (AMD EPYC).", "Together these used 7.5 vCPU-minutes."]}}